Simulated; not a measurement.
{"formula": "BaLaAgO3", "space_group": "P2_1/m", "property": "elastic stiffness", "method": {"name": "r²SCAN, from the stresses under strains of about 1% with the atoms relaxed, at 0 K", "program": "dft", "known_error": "In our tests of r²SCAN on semiconductors and insulators without moments, the bulk modulus was typically 6% from the measured one (167 crystals), and the shear modulus 4%, mostly too high (57)."}, "notes": ["The constants are the independent ones, in Voigt's notation, with x along a and y in the plane of a and b.", "The first three moduli are a polycrystal's, as Hill's means of Reuss's and Voigt's bounds, and they give the sound speeds and the Debye temperature. The hydrostatic bulk modulus is a single crystal's, in the limit of zero pressure. The minimum conductivity is Cahill's estimate of what vibrations alone would carry in the same solid fully disordered, at high temperature, and isn't the crystal's.", "An elastically stable crystal can still have unstable vibrations.", "The remaining notes are on the crystal's structure and ground state.", "r²SCAN puts Cu's and Ag's filled d levels too high, so such a compound's gap is typically 0.8 to 1.5 eV too narrow, and can close."], "values": {"bulk_modulus_GPa": 78.1, "shear_modulus_GPa": 17.0, "young_modulus_GPa": 47.5, "poisson_ratio": 0.4, "elastically_stable": true, "elastic_constants_GPa": {"C11": 90.1, "C12": 65.1, "C13": 62.3, "C22": 121, "C23": 60.0, "C33": 127, "C44": 11.3, "C55": 10.8, "C66": 21.1, "C15": 5.3, "C25": -0.3, "C35": -1.7, "C46": -0.2}, "density_g_per_cm3": 5.85, "hydrostatic_bulk_modulus_GPa": 76.9, "bulk_modulus_bounds_GPa": [76.9, 79.3], "shear_modulus_bounds_GPa": [15.3, 18.7], "universal_anisotropy_index": 1.2, "bulk_over_shear_modulus": 4.6, "young_moduli_along_x_y_z_GPa": [42.6, 70.7, 78.9], "linear_compressibilities_along_x_y_z_per_TPa": [7.08, 2.97, 2.96], "longitudinal_sound_speed_km_per_s": 4.15, "transverse_sound_speed_km_per_s": 1.7, "mean_sound_speed_km_per_s": 1.93, "debye_temperature_K": 210, "minimum_lattice_thermal_conductivity_W_per_m_K": 0.56}, "structure": {"cell": {"a": 7, "b": 3.85, "c": 9.408, "beta": 104.71}, "sites": [["Ag", "2e", 0.2066, 0.25, 0.0036], ["Ba", "2e", 0.4658, 0.25, 0.6853], ["La", "2e", 0.0314, 0.25, 0.3339], ["O", "2e", 0.151, 0.25, 0.7802], ["O", "2e", 0.299, 0.25, 0.2274], ["O", "2e", 0.799, 0.25, 0.5005]], "relaxed_in": "r²SCAN", "starting_structure": "a calculated one from the Alexandria database"}, "ground_state": {"method": "r²SCAN", "program": "dft", "energy_above_hull_meV_per_atom": 47, "magnetic_order": "none"}, "run_times": {"this_property": ["r²SCAN relaxation in a fixed cell for the elastic constants, 9 runs (12 atoms, 84 k-points): from 11 s (3 steps) to 20 s (5 steps) on 16 vCPUs (AMD EPYC), summing to 2.4 min."]}}